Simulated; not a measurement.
{"formula": "Sc4Ni2PtZn", "space_group": "R-3m", "property": "electric field gradients and quadrupole couplings", "method": {"name": "r²SCAN", "program": "our DFT code", "known_error": "These runs use our DFT code's usual PAW data, as the ground state did."}, "notes": ["The gradients are for atoms at rest. Vzz is the tensor's principal value of largest size. A coupling is the size of eQVzz/h, for the isotope's tabulated quadrupole moment Q (Stone, IAEA, INDC(NDS)-0833, 2021). A site's number counts its element's sites in the structure's order.", "Spin–orbit coupling is left out, which can move the gradients at and beside Pt. In our tests it moved some heavy elements' by next to nothing, and Bi's in Bi₂Se₃ by over half.", "We haven't compared a gradient at Pt with measurement, so the known error doesn't cover it.", "The gradients are those of the magnetic state, whose order, uneven filling of the orbitals or slight distortion can give a site a gradient or an asymmetry that the structure's symmetry forbids. Where it makes a site's atoms differ, the largest is given. An NQR line leaves out the hyperfine field of that order, which would split it."], "caution": "Some of these results are doubtful; see the notes after them.", "values": {"sites": {"Sc1": {"Vzz_1e21_V_per_m2": -1.18, "asymmetry": 0.0, "isotope": "45Sc", "quadrupole_coupling_size_MHz": 6.28, "highest_NQR_line_MHz": 1.35}, "Sc2": {"Vzz_1e21_V_per_m2": 1.15, "asymmetry": 0.0, "isotope": "45Sc", "quadrupole_coupling_size_MHz": 6.14, "highest_NQR_line_MHz": 1.32}, "Ni": {"Vzz_1e21_V_per_m2": 0.1, "asymmetry": 0.0, "isotope": "61Ni", "quadrupole_coupling_size_MHz": 0.389, "highest_NQR_line_MHz": 0.195}, "Pt": {"Vzz_1e21_V_per_m2": -0.05, "asymmetry": 0.0, "Vzz_axis": "along c (towards a neighbouring Sc)"}, "Zn": {"Vzz_1e21_V_per_m2": -0.71, "asymmetry": 0.0, "isotope": "67Zn", "quadrupole_coupling_size_MHz": 2.09, "highest_NQR_line_MHz": 0.628}}}, "structure": {"cell": {"a": 4.561, "c": 22.434}, "sites": [["Sc", "6c", 0, 0, 0.1241], ["Sc", "6c", 0, 0, 0.3743], ["Ni", "6c", 0, 0, 0.2477], ["Pt", "3a", 0, 0, 0], ["Zn", "3b", 0, 0, 0.5]], "relaxed_in": "r²SCAN", "starting_structure": "a calculated one from the Alexandria database"}, "ground_state": {"method": "r²SCAN", "program": "our DFT code", "energy_above_hull_meV_per_atom": 36, "magnetic_order": "antiferromagnetic"}, "notes_on_the_results": {"notes": ["At Pt, a coarser mesh of k-points changes the gradient by 15%.", "By Löwdin's projections in our DFT code, Pt's d orbitals hold 8.99 electrons, and dxy + dx²−y² − (dxz + dyz)/2 − dz² is 0.00, with z along the axis of Vzz. These counts move charge from anions to cations, so they compare only between sites with like neighbours, and to about 0.03 electron. A positive imbalance makes Vzz more positive, but uneven p orbitals, which aren't counted, often outweigh it.", "The gradient at Pt is what is left of large parts that cancel.", "The gradient at Ni is less sure than the known error says. In our repeats of gradients over 0.3 × 10²¹ V/m² that passed our other checks, our DFT code's and VASP's sizes differed by over a quarter at 17 of 48 sites of Ni, against 4% of the sites of most other elements.", "At Sc1, Sc2, Ni and Zn, a coarser mesh of k-points may change the gradient by up to a quarter, or by 0.04 × 10²¹ V/m² where it is small.", "The remaining notes are on the crystal's structure and ground state.", "DFT often gives a metal weak moments that the real one lacks, so this one's may not be real."]}, "run_times": {"this_property": ["Our DFT code, r²SCAN single point with electric field gradients (8 atoms, 2,916 k-points, spin-polarised): 3.5 min on 16 vCPUs (Intel Xeon).", "Our DFT code, r²SCAN single point with electric field gradients on a coarser k-mesh as a check (8 atoms, 1,372 k-points, spin-polarised): 5.0 min on 4 vCPUs (Intel Xeon).", "Our DFT code, r²SCAN single point (8 atoms, 864 k-points, spin-polarised): 46 s on 16 vCPUs (AMD EPYC).", "Together these used 89 vCPU-minutes."]}}